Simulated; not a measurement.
{"formula": "NiPd3Cu4", "space_group": "P4/mmm", "property": "plasma frequency and Fermi velocity", "method": {"name": "r²SCAN", "program": "The DFT code and BoltzTraP2 26.3.1", "known_error": "In our tests on 28 metals, its plasma frequencies missed the measured ones by 13% in the median and were mostly too high, most of all in the magnets Fe and FeSn, at 1.7 and 2.6 times the measured."}, "notes": ["BoltzTraP2 interpolated the bands from 507 irreducible k-points. The sums over the Fermi surface are at 300 K, without spin–orbit coupling. The plasma frequency is Drude's, unscreened. All electrons are taken to have one mean free path λ, which isn't calculated. Correlations that make electrons heavier are left out.", "These are the figures of the magnetic order that is given, and can change much with that order.", "The remaining notes are on the crystal's structure and ground state.", "r²SCAN can give a metal moments that are too large, or that the real one lacks, and can choose the wrong order."], "caution": "The crystal's structure or ground state is in some doubt; see the notes after the results.", "structure": {"cell": {"a": 2.938, "c": 11.748}, "sites": [["Ni", "1a", 0, 0, 0], ["Pd", "1b", 0, 0, 0.5], ["Pd", "2g", 0, 0, 0.2392], ["Cu", "2h", 0.5, 0.5, 0.1093], ["Cu", "2h", 0.5, 0.5, 0.3702]], "relaxed_in": "r²SCAN", "starting_structure": "a calculated one from the Alexandria database"}, "values": {"plasma_frequency_eV": 5.02, "rms_fermi_velocity_1e5_m_per_s": 4.99, "resistivity_times_mean_free_path_1e-16_ohm_m2": 12.5, "lowest_plasma_frequency_eV": 4.91, "highest_plasma_frequency_eV": 5.07, "resistivity_times_mean_free_path_along_best_axis_1e-16_ohm_m2": 12.1, "resistivity_times_mean_free_path_along_worst_axis_1e-16_ohm_m2": 13.3, "spin_polarisation_of_current_percent": 33}, "ground_state": {"method": "r²SCAN", "program": "dft", "energy_above_hull_meV_per_atom": 44, "magnetic_order": "ferromagnetic", "kind_of_order_is_decided_in_this_method": false}, "notes_on_the_results": {"notes": ["The plasma frequency is 5.07 eV in the ab plane and 4.91 along c, with a root mean square of 5.02.", "The resistivity times λ is 12.1 × 10⁻¹⁶ Ω m² in the ab plane and 13.3 along c, with a harmonic mean of 12.5.", "The mean plasma frequency is 4.10 eV for the majority spin and 2.90 eV for the minority spin, which add in squares. In these sums the two spins have 0.12 and 0.37 states per eV and atom, with root-mean-square velocities of 8.29 and 3.31 × 10⁵ m/s. With one relaxation time, the current's spin polarisation is 33%, in favour of the majority spin.", "The remaining notes are on the crystal's structure and ground state.", "The magnetic order is undecided, since the lowest states are too close to rank with confidence."]}, "run_times": {"this_property": ["r²SCAN single point with band energies, 6 runs (8 atoms, 1,152 k-points, spin-polarised): from 11 s (bands at 84 k-points) to 30 s (bands at 320 k-points) on 16 vCPUs (AMD EPYC), summing to 2.2 min.", "BoltzTraP2, band interpolation and Boltzmann transport, 3 runs (8 atoms): from 15 s (20 bands, 84 irreducible k-points) to 23 s (21 bands, 507 irreducible k-points) on 4 vCPUs (AMD EPYC), summing to 57 s.", "Together these used 40 vCPU-minutes."]}}